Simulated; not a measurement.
{"formula": "InSbTe3", "space_group": "R3m", "property": "Seebeck coefficient against doping and temperature", "of": {"carriers": "electrons"}, "method": {"name": "Boltzmann equation at a constant relaxation time, on HSE06's bands with spin–orbit coupling, as our own script fitted them to its levels and r²SCAN's", "program": "The DFT code and BoltzTraP2 26.3.1", "known_error": "In our tests on five undoped semimetals at 300 K, it had the wrong sign in two, and missed the measured coefficients by 8 to 79 μV/K, while it gave another, Fe₂VAl, a false gap of about 1 eV. In later tests with the DFT code on ScAs and WSi₂, whose bands overlap by over 1 eV, it had the right signs, and missed their small coefficients by up to 7 μV/K. In our tests on 16 doped crystals with gaps under 1 eV in r²SCAN, it missed 66 measured coefficients by 20 μV/K in the median, and nine in ten by under 70."}, "notes": ["BoltzTraP2 interpolated the bands from 546 k-points that symmetry leaves distinct, and misses further points near the edges by about 2 meV.", "Each mass is that of one parabolic band with as many electrons and the same conductivity or Seebeck coefficient. Those are of the electrons alone, and count the undoped crystal's own among them.", "The values without an axis are for grains of all orientations side by side.", "While one sign of carrier conducts, the coefficient depends on how the relaxation time changes with energy, and not on its length. The second set of values has scattering in proportion to the density of states, which in doped crystals missed measurements by more, nearly always falling short, and sometimes had the wrong sign.", "Doping only moves the Fermi level in the static crystal's bands, which is crude at 10²¹ per cm³. Phonon drag and polarons are left out, and whether the crystal can be so doped or so heated isn't calculated.", "The remaining notes are on the crystal's structure and ground state.", "Without spin–orbit coupling, a narrow gap in r²SCAN+rVV10 of a compound of Sb, Te, Hg or Tl can be too wide as well as too narrow.", "With spin–orbit coupling a gap in r²SCAN+rVV10 is usually too narrow, so it needn't be nearer the real one than the gap without."], "caution": "Some of these results are doubtful; see the notes after them.", "values": {"net_doping_per_cm3": [1e+18, 1e+19, 1e+20, 1e+21], "seebeck_coefficient_microvolt_per_K": {"300 K": [-215, -267, -122, -40], "600 K": [-105, -188, -204, -77], "900 K": [-87, -116, -218, -108]}, "seebeck_coefficient_with_scattering_by_density_of_states_microvolt_per_K": {"300 K": [-50, -180, -55, -9], "600 K": [70, 10, -105, -22], "900 K": [51, 40, -64, -40]}, "seebeck_coefficient_by_axis_microvolt_per_K": {"a": {"300 K": [-195, -270, -124, -39], "600 K": [-82, -172, -204, -77], "900 K": [-62, -93, -212, -110]}, "c": {"300 K": [-251, -262, -119, -41], "600 K": [-152, -220, -203, -76], "900 K": [-143, -167, -228, -104]}}, "conductivity_over_relaxation_time_1e18_per_ohm_m_s": {"300 K": [0.29, 1.3, 12, 87], "600 K": [2.1, 2.5, 11, 82], "900 K": [5.6, 5.8, 11, 75]}, "conductivity_over_relaxation_time_by_axis_1e18_per_ohm_m_s": {"a": {"300 K": [0.28, 1.2, 11, 83], "600 K": [2.1, 2.4, 11, 78], "900 K": [5.7, 5.9, 11, 72]}, "c": {"300 K": [0.31, 1.5, 13, 95], "600 K": [2.0, 2.5, 12, 88], "900 K": [5.2, 5.5, 12, 79]}}, "undoped_seebeck_coefficient_microvolt_per_K": {"300 K": -89, "600 K": -94, "900 K": -84}, "undoped_seebeck_coefficient_with_scattering_by_density_of_states_microvolt_per_K": {"300 K": 69, "600 K": 76, "900 K": 53}, "undoped_seebeck_coefficient_by_axis_microvolt_per_K": {"a": {"300 K": -61, "600 K": -71, "900 K": -58}, "c": {"300 K": -144, "600 K": -142, "900 K": -140}}, "undoped_conductivity_over_relaxation_time_1e18_per_ohm_m_s": {"300 K": 0.25, "600 K": 2.1, "900 K": 5.5}, "undoped_conductivity_over_relaxation_time_by_axis_1e18_per_ohm_m_s": {"a": {"300 K": 0.25, "600 K": 2.1, "900 K": 5.7}, "c": {"300 K": 0.26, "600 K": 2.0, "900 K": 5.2}}, "undoped_carriers_of_each_sign_per_cm3": {"300 K": 1.1e+18, "600 K": 1e+19, "900 K": 3.2e+19}, "fermi_level_above_the_conduction_band_bottom_eV": {"300 K": [-0.05, 0.0, 0.09, 0.29], "600 K": [-0.08, -0.06, 0.05, 0.28], "900 K": [-0.1, -0.09, 0.0, 0.25]}, "conductivity_mass_in_electron_masses": {"300 K": [0.21, 0.22, 0.24, 0.32], "600 K": [0.25, 0.25, 0.26, 0.35], "900 K": [0.29, 0.29, 0.3, 0.38]}, "seebeck_mass_in_electron_masses": {"300 K": [0.81, 0.83, 0.99, 1.3], "600 K": [1.0, 1.0, 1.1, 1.3], "900 K": [1.2, 1.2, 1.2, 1.3]}, "highest_power_factor_over_relaxation_time_1e10_W_per_m_K2_s": {"300 K": 19, "600 K": 57, "900 K": 93}, "doping_at_that_power_factor_per_cm3": {"300 K": 3e+20, "600 K": 4e+20, "900 K": 6e+20}, "seebeck_coefficient_at_that_power_factor_microvolt_per_K": {"300 K": -80, "600 K": -125, "900 K": -142}, "with_a_coefficient_of_at_least_100_microvolt_per_K": {"highest_power_factor_over_relaxation_time_1e10_W_per_m_K2_s": {"300 K": 19}, "doping_at_that_power_factor_per_cm3": {"300 K": 2e+20}, "seebeck_coefficient_at_that_power_factor_microvolt_per_K": {"300 K": -100}}, "gap_of_these_bands_eV": 0.12}, "structure": {"cell": {"a": 4.277, "c": 30.417}, "sites": [["In", "3a", 0, 0, 0], ["Sb", "3a", 0, 0, 0.205], ["Te", "3a", 0, 0, 0.3826], ["Te", "3a", 0, 0, 0.604], ["Te", "3a", 0, 0, 0.8165]], "relaxed_in": "r²SCAN+rVV10", "starting_structure": "a calculated one, made by putting other elements into a structure from the Materials Project or the Crystallography Open Database and relaxing it with the learned potential PET-OMat"}, "ground_state": {"method": "r²SCAN+rVV10", "program": "dft", "energy_above_hull_meV_per_atom": 15, "magnetic_order": "none"}, "notes_on_the_results": {"notes": ["The bands are r²SCAN's, corrected by a fit to HSE06's own levels at 51 k-points. Near the edges the fit misses a point that is left out of it by about 4 meV, on average.", "The bands have a gap of 0.12 eV, against an overlap of 0.01 eV in r²SCAN with spin–orbit coupling. A narrow gap or an overlap can change much with the method, and these results with it. HSE06 was made self-consistent on a thin k-mesh, which can widen a narrow gap by about 0.05 eV.", "Within 0.3 eV of their bottom, the conduction bands have minima at a point near k = (0, 0.44, 0.56) (6 valleys, with one spin), at a point near k = (0, 0.43, 0.57) (6 valleys, with one spin, 0.02 eV higher), at a point near k = (0.4, 0.2, 0.51) (6 valleys, with one spin, 0.08 eV higher) and at a point near k = (0.41, 0.19, 0.5) (6 valleys, with one spin, 0.16 eV higher). Here k is in the reciprocal axes of the conventional cell. Valleys with a barrier of under 15 meV between them count as one. Where the coupling parts the spins, a valley that is named for a point may lie beside it.", "The undoped crystal's own electrons and holes change the coefficient by 10 μV/K or more up to 10¹⁸ per cm³ at 300 K, up to 10¹⁹ at 600 K and up to 10²⁰ at 900 K, and the second set's often at heavier doping and lower temperature too. Those values hang on the gap, and on giving electrons and holes the same relaxation time.", "The undoped values hang on the gap, and the coefficient above all on the assumption that electrons and holes have the same relaxation time. At 300, 600 and 900 K the two sets disagree even in its sign, so the bands alone don't settle it.", "The highest power factor is sought among the dopings of 10¹⁷ to 10²¹ per cm³ that give the coefficient the carriers' own sign, and leave the Fermi level within 0.5 eV of the gap. At 300 K its coefficient is under 100 μV/K in size, so the carriers' own conduction of heat would leave a poor thermoelectric."]}, "run_times": {"this_property": ["r²SCAN single point, 2 runs (5 atoms): 8 s (64 k-points) and 12 s (338 k-points) on 4 vCPUs.", "r²SCAN single point with band energies, 4 runs (5 atoms, 169 k-points): from 8 s (bands at 6 k-points) to 18 s (bands at 89 k-points) on 4 vCPUs (AMD EPYC), summing to 50 s.", "r²SCAN+SOC single point with band energies, 6 runs (5 atoms, 121 k-points): from 12 s (bands at 42 k-points) to 27 s (bands at 131 k-points) on 16 vCPUs (AMD EPYC), summing to 2.0 min.", "r²SCAN+SOC single point with band energies, 3 runs (5 atoms, 121 k-points): from 17 s to 19 s (both of those: bands at 8 k-points) on 4 vCPUs (AMD EPYC), summing to 54 s.", "Gaussian-process model of a hybrid's correction to the bands, 3 runs: 2 s each on 4 vCPUs (AMD EPYC), summing to 6 s.", "HSE06+SOC single point with band energies, 2 runs (5 atoms, 32 k-points, light settings): 78 s (bands at 19 k-points) and 2.3 min (bands at 24 k-points) on 16 vCPUs (AMD EPYC).", "BoltzTraP2, band interpolation and Boltzmann transport (5 atoms, 10 bands, 546 irreducible k-points): 33 s on 4 vCPUs (AMD EPYC).", "BoltzTraP2, band interpolation and search for valleys (5 atoms, 10 bands, 546 irreducible k-points): 26 s on 4 vCPUs (AMD EPYC).", "Together these used 1.7 vCPU-hours."]}}